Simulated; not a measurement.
{"material": "amorphous Al₇₆Hf₁₈La₆ oxide", "family": "amorphous high-κ oxides", "design": {"base": "Al", "second": "Hf", "second_percent": 18, "third": "La", "third_percent": 6, "fourth": null, "fourth_percent": 0, "nitrogen": 0}, "nominal_atomic_percent": {"Al": 29.34, "Hf": 6.95, "La": 2.32, "O": 61.39}, "method": "One cell of this glass, which learned potentials quenched from the melt and DFT then relaxed. One cell's values scatter about the glass's. Springs kept the hot anions from pairing. So fast a quench leaves more disorder than a real glass has, and the composition may really crystallise or unmix. VASP then calculated the cells in r²SCAN+rVV10 at one k-point, without spin. A cell counts as relaxed if no force is over 0.15 eV/Å. A learned potential proposes how the ions follow a strain or a field, and directions in which it slides are pinned. That can leave one cell's modulus a fifth too high. The moduli are Voigt's averages, an upper bound. Neighbours are counted within 1.32 times the cation's usual distance to its three nearest anions, and their means are over the cations. The mean bond length averages each kind of bond's median. The formation energy is from the elements' crystals and molecules, whose runs had their own cutoff and k-meshes, with no correction. The electrons' responses are plain r²SCAN's. The spectrum is of independent electrons on a finer mesh, with the empty bands raised by HSE06's shift. Tauc's line is fitted where α is 30,000 to 200,000 per cm, and no gap is given where it ends well below the cells' lowest transitions. The index is at 633 nm, from ε∞ in a finite field, with that spectrum's dispersion.", "check_against_measurements": {"summary": "Against measurements on dense films and bulk glasses of oxides and oxynitrides, this method's mean error, and its root-mean-square error in a change, were: density 1% low and 5% (45 cases); Young's modulus 18% low and 21% (29 cases); index 1% high and 3% (34 cases); dielectric constant κ 3% low and 37% (76 cases); Tauc gap 13% low and 23% (31 cases, and 1 with no value). Over amorphous materials of all sorts, they were 1% high and 2% for 50 bond lengths, and 1% high and 13% for 53 coordination numbers. No formation energy or thermal conductivity was compared.", "properties": {"density": {"bar": "met", "least_change_taken_as_resolved": "12%"}, "Young's modulus": {"bar": "missed, with an error in a change of 21% (23% among films), against a bar of 11% and 64% for predicting no change", "least_change_taken_as_resolved": "26%"}, "refractive index": {"bar": "missed, with an error in a change of 4.1% among films, against a bar of 3.5% and 19% for predicting no change", "least_change_taken_as_resolved": "7%"}, "dielectric constant κ": {"bar": "missed, with an error in a change of 37% (45% among films), against a bar of 15% and 90% for predicting no change", "least_change_taken_as_resolved": "57%"}, "Tauc gap": {"bar": "missed, with an error in a change of 23%, against a bar of 9% and 39% for predicting no change", "least_change_taken_as_resolved": "26%"}, "mean bond length": {"bar": "missed, with an error in a change of 2.7% among films, against a bar of 2% and 22% for predicting no change", "least_change_taken_as_resolved": "4%"}, "mean coordination number": {"bar": "missed, with an error in a change of 13% (15% among films), against a bar of 10% and 69% for predicting no change", "least_change_taken_as_resolved": "17%"}}}, "atoms_in_the_cell": {"Al": 30, "Hf": 7, "La": 2, "O": 62}, "density_g_per_cm3": 4.731, "youngs_modulus_gpa": 155.095, "mean_coordination": 5.0, "mean_bond_length_angstrom": 1.94, "formation_energy_ev_per_atom": -3.349, "static_dielectric_constant": 11.482, "refractive_index": 1.786, "tauc_gap_ev": 5.891, "bulk_modulus_gpa": 113.625, "shear_modulus_gpa": 60.941, "electronic_dielectric_constant": 3.128, "hse06_gap_between_levels_at_gamma_ev": 4.301, "failures": [], "structure_from_the_learned_potential": {"cubic_cell_side_angstrom": 10.539, "positions_angstrom": {"Al": [[0.539, 5.143, 7.957], [7.615, 2.137, 8.532], [8.165, 1.348, 4.779], [10.102, 8.312, 8.475], [3.12, 4.38, 6.57], [6.409, 3.182, 1.209], [0.109, 3.256, 5.52], [7.633, 9.766, 7.217], [10.205, 8.754, 1.114], [2.364, 1.47, 6.773], [5.068, 8.024, 3.317], [10.471, 0.014, 5.993], [9.401, 3.834, 2.781], [5.49, 7.996, 8.367], [6.77, 0.288, 2.127], [0.327, 0.658, 9.115], [7.874, 6.736, 2.306], [2.112, 7.063, 2.095], [4.448, 9.744, 6.457], [9.257, 1.312, 1.288], [7.87, 9.742, 9.923], [7.253, 4.355, 4.106], [1.262, 0.792, 1.424], [2.382, 7.469, 7.355], [2.165, 2.934, 9.349], [5.346, 2.224, 6.229], [2.109, 8.845, 10.1], [5.133, 8.759, 0.683], [5.601, 6.12, 5.901], [5.807, 6.092, 0.416]], "Hf": [[2.026, 9.155, 4.202], [5.485, 4.344, 8.78], [8.244, 6.294, 7.034], [8.739, 8.797, 4.13], [0.679, 6.156, 4.948], [3.974, 4.71, 3.635], [1.488, 3.712, 1.876]], "La": [[9.032, 4.287, 10.036], [4.21, 1.202, 3.555]], "O": [[1.675, 1.525, 8.376], [1.394, 8.158, 8.643], [8.024, 0.225, 3.354], [4.343, 3.38, 5.334], [6.973, 7.836, 3.522], [8.443, 10.194, 5.75], [10.393, 10.087, 7.761], [5.229, 7.225, 1.588], [5.461, 9.648, 2.206], [9.912, 1.646, 5.556], [8.257, 2.916, 1.594], [2.144, 2.367, 0.513], [4.875, 6.501, 4.358], [9.908, 1.59, 10.216], [7.834, 0.357, 8.563], [7.519, 6.092, 0.735], [10.289, 10.367, 1.726], [2.712, 5.424, 2.07], [3.779, 8.887, 10.229], [7.34, 5.211, 8.43], [10.367, 4.702, 1.462], [7.074, 5.181, 5.613], [5.755, 1.689, 1.897], [0.017, 9.592, 4.461], [0.305, 4.193, 3.957], [5.924, 9.643, 7.347], [5.882, 4.111, 3.01], [3.896, 8.318, 7.436], [0.137, 2.17, 2.227], [8.452, 8.305, 7.755], [1.235, 7.9, 0.813], [6.871, 2.909, 9.964], [8.387, 5.318, 3.175], [3.538, 3.488, 8.38], [6.401, 7.262, 6.925], [8.403, 3.033, 4.185], [5.19, 6.483, 9.35], [9.436, 8.861, 10.062], [2.076, 5.737, 7.41], [9.034, 2.996, 8.127], [1.763, 0.131, 5.822], [1.662, 7.812, 5.801], [9.327, 7.194, 5.307], [7.827, 0.226, 0.773], [5.276, 4.416, 0.393], [2.549, 5.266, 4.986], [6.4, 1.445, 5.11], [4.186, 9.405, 4.749], [4.636, 5.249, 7.029], [1.777, 3.052, 6.234], [6.198, 2.733, 7.603], [0.907, 4.155, 9.32], [3.26, 8.118, 2.864], [9.131, 7.984, 2.249], [9.941, 6.437, 8.372], [2.97, 3.046, 3.087], [6.379, 8.795, 9.917], [0.946, 7.323, 3.382], [10.235, 4.814, 6.387], [4.07, 0.984, 6.585], [2.278, 0.14, 2.754], [1.387, 10.397, 10.352]]}}, "structure_relaxed_by_dft": {"cubic_cell_side_angstrom": 10.532, "positions_angstrom": {"Al": [[0.539, 5.127, 7.948], [7.615, 2.14, 8.521], [8.167, 1.346, 4.78], [10.094, 8.298, 8.475], [3.118, 4.381, 6.566], [6.403, 3.189, 1.214], [0.104, 3.248, 5.513], [7.625, 9.762, 7.213], [10.201, 8.746, 1.124], [2.36, 1.47, 6.76], [5.057, 8.027, 3.322], [10.468, 10.528, 5.986], [9.403, 3.833, 2.78], [5.477, 8.0, 8.37], [6.767, 0.292, 2.128], [0.318, 0.661, 9.103], [7.861, 6.725, 2.315], [2.111, 7.057, 2.09], [4.443, 9.745, 6.453], [9.244, 1.308, 1.294], [7.87, 9.737, 9.915], [7.251, 4.348, 4.113], [1.257, 0.795, 1.416], [2.378, 7.46, 7.347], [2.168, 2.921, 9.341], [5.346, 2.227, 6.221], [2.105, 8.843, 10.087], [5.13, 8.762, 0.681], [5.596, 6.128, 5.902], [5.791, 6.086, 0.417]], "Hf": [[2.023, 9.144, 4.196], [5.484, 4.341, 8.773], [8.233, 6.298, 7.032], [8.725, 8.788, 4.128], [0.665, 6.153, 4.935], [3.967, 4.714, 3.637], [1.49, 3.715, 1.87]], "La": [[9.031, 4.278, 10.037], [4.198, 1.204, 3.541]], "O": [[1.667, 1.523, 8.363], [1.386, 8.146, 8.636], [8.028, 0.232, 3.348], [4.352, 3.392, 5.332], [6.958, 7.834, 3.53], [8.435, 10.184, 5.743], [10.386, 10.073, 7.755], [5.231, 7.229, 1.587], [5.455, 9.647, 2.209], [9.916, 1.629, 5.544], [8.252, 2.921, 1.599], [2.151, 2.353, 0.512], [4.867, 6.5, 4.36], [9.9, 1.588, 10.215], [7.828, 0.361, 8.558], [7.501, 6.054, 0.754], [10.28, 10.363, 1.732], [2.719, 5.423, 2.065], [3.779, 8.878, 10.211], [7.338, 5.204, 8.433], [10.362, 4.716, 1.466], [7.066, 5.186, 5.613], [5.753, 1.691, 1.896], [0.017, 9.566, 4.46], [0.318, 4.178, 3.946], [5.916, 9.644, 7.341], [5.885, 4.112, 3.005], [3.887, 8.319, 7.423], [0.133, 2.181, 2.219], [8.444, 8.304, 7.757], [1.236, 7.9, 0.812], [6.875, 2.905, 9.96], [8.39, 5.318, 3.193], [3.538, 3.475, 8.362], [6.394, 7.264, 6.932], [8.413, 3.033, 4.194], [5.184, 6.478, 9.343], [9.432, 8.855, 10.063], [2.077, 5.728, 7.412], [9.04, 2.997, 8.104], [1.768, 0.12, 5.813], [1.651, 7.795, 5.796], [9.318, 7.188, 5.313], [7.821, 0.224, 0.774], [5.264, 4.408, 0.389], [2.547, 5.267, 4.984], [6.4, 1.44, 5.107], [4.192, 9.399, 4.743], [4.634, 5.253, 7.026], [1.779, 3.051, 6.22], [6.201, 2.732, 7.596], [0.916, 4.151, 9.321], [3.259, 8.105, 2.869], [9.11, 7.979, 2.242], [9.933, 6.425, 8.358], [2.965, 3.051, 3.086], [6.378, 8.789, 9.908], [0.94, 7.317, 3.368], [10.237, 4.807, 6.374], [4.066, 0.992, 6.564], [2.267, 0.139, 2.753], [1.38, 10.392, 10.34]]}}, "run_times": ["melt and quench on the learned potential PET-MAD-S 1.6 (with VASP's single points, to correct its pressure), 6 runs (101 atoms): 6,147 to 8,657 s each on 4 vCPUs (AMD EPYC).", "r²SCAN+rVV10 relaxation in VASP, 6 runs (101 atoms): 241 to 598 s each on 16 vCPUs (AMD EPYC).", "r²SCAN response to a field in VASP, 4 runs (101 atoms): 1,224 to 1,772 s each on 16 vCPUs (AMD EPYC).", "r²SCAN+rVV10 force constants in VASP, 4 runs (101 atoms): 571 to 893 s each on 16 vCPUs (AMD EPYC).", "r²SCAN+rVV10 elastic constants in VASP, 6 runs (101 atoms): 935 to 1,313 s each on 16 vCPUs (AMD EPYC).", "HSE06 levels in VASP, 4 runs (101 atoms): 147 to 249 s each on 16 vCPUs (AMD EPYC, Intel Xeon).", "r²SCAN optical spectrum in VASP, 4 runs (101 atoms): 574 to 758 s each on 16 vCPUs (AMD EPYC)."]}